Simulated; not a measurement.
{"title": "Electromigration: the electrons' wind on dissolved Zn as it jumps into a vacancy of Mo", "method": "Plane-wave PAW DFT, at 570 eV with a Fermi–Dirac smearing of 0.1 eV and no spin–orbit coupling, in a cell of 64 sites at the cold lattice. r²SCAN relaxed this named jump's ends, from shaken starts, and its path, by a nudged elastic band of five images, and searched its start and top for lower electronic states. Other routes through the crystal weren't searched here. On a spline through that band, and with no further relaxation, 9 images (half of them by symmetry) gave self-consistent Hamiltonians on 5×5×5 k-points, which the program projected on s, p and d orbitals on 2×2×2. The highest energy is that of a parabola through the top three. The wind is from our own script, and not from that program. It sets each Hamiltonian into the infinite crystal, solves for the scattered waves at the Fermi level (broadened by 0.06 eV) to all orders, fills them as a current would with one relaxation time for all, and sums their work on the atom and its yielding neighbours. Between images it interpolates the Hamiltonians by a cubic, and takes more points of that wherever the force peaks. PBEsol, RPBE and LAK take the same path, scaled to each one's own volume of the crystal, and start from the same spin state. This is a jump in the bulk, whereas atoms in a thin line mostly move along its boundaries and faces. LAK's energies aren't given.", "our tests": "From cells of 64 sites to ones of 108 or 125, r²SCAN's K changed by 1 to 11% for the own atoms of Al, Cu and Mo, by 9 µΩ·cm (over half of a value near zero) for Rh's, and by 40% for Ni in NiAl. From about 100 sites to twice as many, it changed by 7% for that jump and by 4% for one of Al in CuAl2. Twice as many images changed it by 2% or less for Mn in Cu and Nb in Al3Nb, by 3 and 12 µΩ·cm (17% and nearly all, of values near zero) for Ir in IrAl and Rh in RhSi, and by 6 to 48% for Co in Cu, Rh, Ir, W and Co2Si, whose electronic state seems to switch on the way. A band of 11 images changed it by at most 5% in five crooked jumps, and twice the broadening raised Mo's by 11%. On unrelaxed jumps in PBEsol, a rough second route through the program's own linear response gave the force at the top within about 15% in Cu and Al and 35% in Mo. The single relaxation time is untested, and matters most where electrons and holes nearly cancel.", "lab check": "This method missed its lab check. Against 14 firmly measured effective charges times resistivities, nearly all in noble or simple metals, the main method had the wrong sign in 1 (sodium, whose cold cell distorted), and erred by a factor of 1.7 on average, with a wrong sign counted as tenfold. Against 14 less certain ones it had the wrong sign in 4, and the factor was 3.3. In transition metals its sign was wrong in 3 of 4. Most measurements include the direct force, and laboratories differ severalfold. We found none for Ru, Mo, Rh, Ir, W or a compound.", "host": {"formula": "Mo", "structure": "bcc", "space group": "Im-3m (229)", "a, b and c in r²SCAN, Å": [3.151, 3.151, 3.151]}, "jump": {"sites": "from the Mo site to another", "length, Å": 2.73, "in units of a, b and c": [0.5, 0.5, 0.5]}, "result": {"about": "K is the current's work over the whole jump, divided by the jump's length, the charge e and the current density. It's negative where the atom is pushed along the electrons' flow, towards the anode, and K over the metal's resistivity is the wind's part of this jump's effective charge Z*. The field's direct force isn't in it. An element's measured Z* combines all the jumps that carry it through the crystal, and a solute's also has the flow of vacancies around it.", "the wind's coefficient K, in µΩ·cm, for a current along the jump": {"r²SCAN": 9, "PBEsol": 11, "RPBE": 11, "LAK": 6}, "K with the Fermi level 0.05 eV lower and higher, in r²SCAN": [8, 11], "direction": "The direction is uncertain, as a value lies within 20 µΩ·cm of zero or changes sign with the Fermi level. K's real sign may be the opposite, since this method often had the wrong sign against the few, uncertain measurements in transition metals.", "the size of its mean force at 10 MA/cm², in r²SCAN, eV/µm": 0.009, "the highest energy over the start, with no current, eV": {"r²SCAN": 0.52, "PBEsol": 0.44, "RPBE": 0.4}, "rates": {"about": "The common logarithm of (kT/h) exp(−E/kT), per second, for this jump once the vacancy is there, with the highest energy as E. The prefactor is assumed, so it may be a power of ten or two off. In our tests, larger cells changed such barriers by up to 7%, or by up to about 2.5 powers of ten at 105 °C.", "105 °C": {"r²SCAN": 6.0, "PBEsol": 7.0, "RPBE": 7.6}, "400 °C": {"r²SCAN": 9.3, "PBEsol": 9.9, "RPBE": 10.2}}}, "along the path, in r²SCAN": {"the atom's progress along the jump at each image, Å": [0.14, 0.44, 0.75, 1.06, 1.36, 1.67, 1.98, 2.28, 2.59], "energy at each image, eV": [0.0, 0.09, 0.28, 0.45, 0.52, 0.45, 0.28, 0.09, 0.0], "K in each stretch between images, µΩ·cm": [36, 9, -2, -1, -1, -2, 9, 36], "its nearest atoms in r²SCAN, Å": {"at the start": ["3 Mo at 2.72", "3 Mo at 2.77", "1 Mo at 2.90", "3 Mo at 3.02", "3 Mo at 3.19"], "at the top": ["6 Mo at 2.65"]}, "the whole defect's resistivity, µΩ·cm per at.%": {"by our script, with Ziman's formula, along the jump": {"at the start": 10.2, "at the middle image": 10.0}, "at the start, as a mean over directions": {"by that formula": 12.7, "by the program's own solver, in r²SCAN": 11.1}}}, "series": ["The electrons' wind on dissolved Zn in conductors for wiring", "The electrons' wind on atoms that jump 2.73 Å into a vacancy of Mo"], "structures, in r²SCAN": {"crystal": {"primitive vectors, Å": [[-1.5755, 1.5755, 1.5755], [1.5755, -1.5755, 1.5755], [1.5755, 1.5755, -1.5755]], "atoms, Å": ["Mo 0 0 0"], "supercell, in primitive vectors": [[4, 0, 0], [0, 4, 0], [0, 0, 4]]}, "the jump's two sites, Å": [[0.0, 0.0, 0.0], [1.5755, 1.5755, 1.5755]], "the atom and its nearest at the start, from its first site": ["Zn 0.08 0.08 0.081", "Mo 1.6 1.601 -1.588", "Mo -1.588 1.601 1.6", "Mo 1.601 -1.59 1.602", "Mo 1.583 -1.568 -1.567", "Mo -1.569 -1.57 1.583", "Mo -1.568 1.583 -1.568", "Mo -1.594 -1.594 -1.594", "Mo 3.098 0.019 0.019", "Mo 0.021 0.019 3.101", "Mo 0.018 3.1 0.017", "Mo -0.003 -3.108 -0.003", "Mo -3.109 -0.002 -0.005", "Mo -0.003 -0.002 -3.109", "Mo 0.006 3.136 3.135", "Mo 3.138 0.006 3.137", "Mo 3.137 3.138 0.006"], "the atom and its nearest at the top, from its first site": ["Zn 0.788 0.788 0.788", "Mo 3.172 -0.023 -0.023", "Mo -1.597 1.598 1.599", "Mo 1.599 -1.597 1.6", "Mo -0.024 3.173 -0.025", "Mo -0.023 -0.024 3.174", "Mo 1.599 1.599 -1.598", "Mo 0.015 3.121 3.119", "Mo 1.561 -1.545 -1.544", "Mo -1.546 1.562 -1.545", "Mo 3.122 0.014 3.12", "Mo -1.546 -1.548 1.561", "Mo 3.121 3.123 0.015", "Mo -3.114 0 -0.003", "Mo 1.576 4.689 1.576", "Mo 1.577 1.576 4.689", "Mo -0.001 -3.114 -0.001", "Mo -0.001 0 -3.114", "Mo 4.69 1.576 1.578", "Mo 3.154 3.153 3.155", "Mo -1.579 -1.577 -1.58"]}, "run_times": ["r²SCAN relaxation of the perfect crystal (1 atoms): 5 s on 8 vCPUs (AMD EPYC).", "r²SCAN relaxations and nudged elastic band in the DFT code (63 atoms): 2,940 s on 16 vCPUs (AMD EPYC).", "r²SCAN single points along a jump, with their models in local orbitals, in the DFT code (63 atoms): 649 s on 16 vCPUs (AMD EPYC).", "PBEsol stresses of the perfect crystal, for its volume, in the DFT code (1 atoms): 10 s on 8 vCPUs (AMD EPYC).", "PBEsol single points along a jump, with their models in local orbitals, in the DFT code (63 atoms): 435 s on 16 vCPUs (AMD EPYC).", "RPBE stresses of the perfect crystal, for its volume, in the DFT code (1 atoms): 6 s on 8 vCPUs (AMD EPYC).", "RPBE single points along a jump, with their models in local orbitals, in the DFT code (63 atoms): 2,050 s on 16 vCPUs (Intel Xeon).", "LAK stresses of the perfect crystal, for its volume, in the DFT code (1 atoms): 7 s on 8 vCPUs (AMD EPYC).", "LAK single points along a jump, with their models in local orbitals, in the DFT code (63 atoms): 506 s on 16 vCPUs (AMD EPYC).", "r²SCAN residual resistivity in the DFT code (63 atoms): 174 s on 16 vCPUs (Intel Xeon 6975P-C)."]}